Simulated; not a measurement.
{"formula": "Rb2ZrCl6", "space_group": "Fm-3m", "property": "orbital make-up of the electronic states", "method": {"name": "r²SCAN+rVV10, with Löwdin's projections of the states", "program": "our DFT code", "known_error": "In our tests on 61 crystals, our DFT code and VASP agreed within 0.05 eV on a centre and 1 point on a share nine times in ten, but another choice of orbitals often changes a share by 10 to 60% of itself, and typically moves a centre by 0.1 eV, or by 0.3 for an early metal's d and 0.7 for a metal's p."}, "notes": ["Our DFT code projects the states on free atoms' orbitals, made orthogonal by Löwdin's method, and our own script averages over energy, so counts and shares are approximate.", "A shell's centre is the mean energy of the middle 80% of its filled states, over all its element's atoms, and its marks are the means around their 10% and 90% points. Its count includes its share of the bonds, so a formally empty shell has one too.", "Energies are from the valence-band top, and states are counted down to −17 eV. A shell may have gaps between its marks, so its centre is a mean and needn't be a level. Weight in a distant band can pull a mark far out, and the centre too.", "The shares of the highest filled and the lowest empty state are means over any states that are degenerate with them. Those within 0.3 eV can differ, since a flatter band nearby can outweigh that state.", "The rest of the states lies in shells that aren't named, such as most elements' outer s, or in no orbital, as between the atoms. Most metals' empty p shells aren't projected on, so their neighbours' counts and shares take in part of that weight.", "These states are calculated without spin–orbit coupling, which would split Rb 4p.", "The remaining notes are on the crystal's structure and ground state.", "The gap of a halide in r²SCAN+rVV10 is typically 25 to 35% too narrow, by our tests."], "structure": {"cell": {"a": 10.053}, "sites": [["Rb", "8c", 0.25, 0.25, 0.25], ["Zr", "4a", 0, 0, 0], ["Cl", "24e", 0.2454, 0, 0]], "relaxed_in": "r²SCAN+rVV10", "starting_structure": "a measured one from the Crystallography Open Database"}, "values": {"filled_shells": {"Rb 4p": {"electrons_per_atom": 6.0, "centre_eV": -8.53, "lower_mark_eV": -8.6, "upper_mark_eV": -8.5}, "Zr 4d": {"electrons_per_atom": 2.4, "centre_eV": null, "lower_mark_eV": null, "upper_mark_eV": -1.8}, "Cl 3p": {"electrons_per_atom": 5.5, "centre_eV": -1.31, "lower_mark_eV": -2.5, "upper_mark_eV": -0.3}}, "shares_within_0.3_eV_of_the_valence_band_top_percent": {"Cl 3p": 99, "the rest": 1}, "shares_within_0.3_eV_of_the_conduction_band_bottom_percent": {"Zr 4d": 78, "Cl 3p": 16, "the rest": 6}, "shares_of_the_highest_filled_state_percent": {"Cl 3p": 100}, "shares_of_the_lowest_empty_state_percent": {"Zr 4d": 77, "Cl 3p": 16, "the rest": 7}}, "ground_state": {"method": "r²SCAN+rVV10", "program": "our DFT code", "energy_above_hull_meV_per_atom": 0, "magnetic_order": "none"}, "notes_on_the_results": {"notes": ["Part of Zr 4d lies far down, among the s bands, which pull its lower mark down to −12.1 eV, and can pull its centre too, which comes out at −3.09 eV, so neither is given as a value.", "The highest energy at which Rb 4p holds most of the states is −8.45 eV, and the next band begins 5.15 eV above that."]}, "run_times": {"this_property": ["Our DFT code, r²SCAN+rVV10 single point with density of states (9 atoms, 5×5×5 k-mesh, 10×10×10 k-mesh for the density of states): 8 s on 16 vCPUs (AMD EPYC)."]}}